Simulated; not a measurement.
{"formula": "CaSb2O6", "space_group": "P-31m", "property": "point defect", "of": {"defect": "Cl on O's site"}, "method": {"name": "r²SCAN supercell at one k-point, searched from several starting structures in PBEsol, corrected for its size, and set against HSE06's band edges", "program": "VASP 6.6.1, with our DFT code for the band edges and the permittivity, and pydefect 0.10.1 for the correction"}, "notes": ["Charges from +1 to −1 were calculated, in a supercell of 72 atoms whose images lie 10.1 Å apart. There, at one mean-value k-point, away from Γ, VASP relaxed twelve defect structures with PBEsol, and then, with r²SCAN, the best at each charge that the defect held. A relaxation stops, often at its first step in the second functional, once it is predicted to gain under 4 meV more in the first or 8 meV in the second, and that gain is counted. One that runs out of steps may have up to 50 meV left. The size correction (after Kumagai and Oba) uses a static permittivity of 7.1 to 9.8 by axis.", "The remaining notes are on the crystal's structure and ground state.", "The gap in r²SCAN is typically 20 to 30% too narrow, by our tests."], "caution": "Some of these results are doubtful; see the notes after them.", "structure": {"cell": {"a": 5.257, "c": 5.032}, "sites": [["Ca", "1a", 0, 0, 0], ["Sb", "2d", "1/3", "2/3", 0.5], ["O", "6k", 0.3682, 0, 0.2832]], "relaxed_in": "r²SCAN", "starting_structure": "a measured one from the Crystallography Open Database"}, "values": {"host_band_gap_eV": 4.78, "stable_charges": [1, 0], "further_charges_may_be_stable": true, "transition_levels": [{"charges": "+1/0", "above_valence_band_eV": null, "below_conduction_band_eV": null}], "formation_energy_with_fermi_level_at_valence_band_top_eV": {"+1": -1.23, "0": null, "-1": 7.81}, "formation_energy_with_fermi_level_in_mid_gap_eV": 1.16, "growth_for_these_energies": {"favours_the_defect": "most", "chemical_potentials_from_elements_at_0_K_eV": {"Cl": -1.2, "O": -1.87}, "in_equilibrium_with": ["solid CaCl₂ from the Materials Project", "solid SbOCl from the Materials Project"]}, "unpaired_electrons": {"+1": 0, "0": 1}}, "ground_state": {"method": "r²SCAN", "program": "our DFT code", "energy_above_hull_meV_per_atom": 0, "magnetic_order": "none"}, "notes_on_the_results": {"notes": ["Aligned by the mean electrostatic potential, HSE06's valence-band top lies 0.86 eV below r²SCAN's, and its conduction-band bottom 0.32 eV above r²SCAN's, whose gap is 3.59 eV with the supercell's settings. These values leave out spin–orbit coupling, which hardly changes the ground state's gap. Unless it is said below, a deep level stays put while those edges move, so its depth changes by that edge's shift.", "It isn't known whether the defect can turn negative.", "At a charge of +1, it has 2 Sb at 2.47 Å, 1 Ca at 2.65 Å and 6 O at 2.79 to 3.00 Å, where O had 2 Sb at 1.99 Å, 1 Ca at 2.40 Å and 5 O at 2.58 to 2.89 Å, and lies 0.5 Å off the site. At a charge of 0 the defect has the localised electron. 33% of its orbital is on one Sb, with 44% in all on four O and 10% on one Cl nearby. The Sb's 5 bonds to O, of 1.94 to 1.98 Å, lengthen by between 0.04 and 0.16 Å, and its bond to Cl, of 2.47 Å, lengthens by 0.19 Å.", "The following capture's numbers are only for information, and aren't settled, since the energy of one of its two charges isn't. At a charge of 0 the defect can capture a hole from the valence-band top, which frees 3.87 eV. The atoms then move, by 2.1 amu^½ Å in mass-weighted distance, and give 1.36 eV to phonons, so the emission peaks at 2.51 eV. Of that relaxation, 0.35 eV is the correction for the cell's size, mostly for the ions' polarisation beyond it. The motion and its forces are only those within the cell. By the forces that set off that motion, the phonons' mean energy is 63 meV, and so the Huang–Rhys factor is 22. That makes the band 0.69 eV wide at half its height in the cold, and 0.75 eV at 300 K. The two states' parabolas cross 1.2 eV up, which is the classical barrier to capture without light. Any error in HSE06's gap passes into these energies.", "At a charge of 0 the electron is loosely trapped. In our tests such ones came out up to 1.1 eV deeper than in HSE06, so that charge's energy and levels aren't settled.", "These numbers aren't settled, and are only for information. With the Fermi level at the valence-band top, the formation energy came out at 2.64 eV at a charge of 0. A localised carrier's energy is from an orbital of the distorted cell without it, and moves with its band edge from r²SCAN to HSE06. Counted from the valence-band top, the runs put the level (+1/0) at 3.87 eV.", "Cl₂ and O₂ are taken as no richer than at 1000 K and 1 bar, and all else is at 0 K. With the Fermi level less than 1.23 eV above the valence-band top its energy is below zero, so it would form until it had pushed the Fermi level back.", "Only the nearest neighbours are listed, so longer bonds may be left out. HSE06 often makes so wide a gap too narrow, by a few tenths of an eV or, in the widest, by over 2 eV, so levels may lie further from one edge or both than is given, and one just inside the true gap may be missed. The edges' error also passes into the formation energies of charged states, and of those with a shallow or localised carrier."], "on_the_method": {"known_error": "Twenty donors' levels were 0.15 eV from measured ones on average, but the seven deeper than 0.1 eV were 0.4 off and the worst 1.4; formation energies were 0.5 eV off for Schottky and Frenkel pairs, nearly all in halides, and a like calculation of neutral oxygen vacancies was 0.8 eV off."}}, "run_times": {"this_property": ["Our DFT code, r²SCAN single point (9 atoms, 96 k-points): 4 s on 4 vCPUs (AMD EPYC).", "Our DFT code, HSE06 single point with band energies (9 atoms, 4×4×4 k-mesh, bands at 2 k-points): 21 s on 16 vCPUs (AMD EPYC).", "Our DFT code, r²SCAN single point with band energies (9 atoms, 150 k-points, bands at 4 k-points): 7 s on 4 vCPUs (AMD EPYC).", "Our DFT code, r²SCAN DFPT Γ-point phonons, permittivity and Born charges with their ground state (9 atoms, 96 k-points, further k-points of its own for the field's response): 13 s on 16 vCPUs (AMD EPYC).", "pydefect, finite-size charge corrections, 15 runs: 2 to 3 s each on 4 vCPUs (AMD EPYC), summing to 36 s.", "Its runs, timed or not, include those on the perfect crystal, and any on an element, but not those behind its hull of competing phases."]}}